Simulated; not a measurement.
{"material": "R-3m SrSn₂As₂(0001) on Fd-3m NdPt₂(111)", "family": "joints between two conductors", "design": {"substrate": "NdPt2", "film": "SrSn2As2", "fit": 1}, "method": "One abrupt interface between two stoichiometric slabs in vacuum, at 0 K, with the film strained to the substrate. Indices are on the axes of each space group's standard setting. Each crystal was relaxed beforehand in r²SCAN+rVV10 in VASP. The learned potential PET-MAD ranked its faces and endings, and with D3 chose the arrangement, and but for magnetic metals and some other magnets set the film's thinning and inner displacements and each slab's far face, which DFT holds as they are. r²SCAN+rVV10 in our DFT code (PAW, 480 eV, dipole correction) relaxed up to 6 Å on each side of the interface, and the same atoms of each slab alone, for up to three pairs of endings. The values are those of the pair with the highest work of separation less the cost of its two cuts, which is the potential's less what the bare slabs gain in DFT.", "check_against_measurements": {"summary": "The works were compared with published values for 30 pairs. The 6 pairs of solid elements, whose values rest on estimated surface energies, were 0.27 J/m² off (root mean square), but the 24 of a metal on a carbide, nitride or boride, mostly measured as liquid drops and then raised by 28% (the median by which the solid metals' calculated surface energies exceed their liquids' measured surface tensions), were 1.3 J/m² too high on average, and their differences hardly beat predicting none (1.15 against 1.26 J/m²). The work functions of 41 faces, nearly all of elements, were 0.31 eV off, and 0.11 eV too low on average. Works between other compounds, and the distance, are unchecked. About a fifth of the library was added after this comparison: most of its magnets, ordered alloys and semimetals, every crystal of over 24 atoms, and those with Pr, Nd or a noble gas.", "properties": {"work of separation": {"bar": "missed, with an error in a change of 1.18 J/m², against a bar of 0.45 and 1.44 for predicting no change", "least_change_taken_as_resolved": "1.45 J/m²"}, "contact potential": {"bar": "missed, with an error in a change of 0.41 eV, against a bar of 0.30 and 0.82 for predicting no change", "least_change_taken_as_resolved": "0.45 eV"}}}, "warnings": ["The 4f electrons of Nd are held in the core, as for a trivalent atom, by pslibrary's PAW files with an added f projector that was set by agreement with VASP.", "Nothing tests how far the two crystals would react in time, or whether this interface could be grown. Other faces, endings or oxygen contents can give very different values."], "caution": "Some of these results are doubtful; see the notes after them.", "substrate": {"formula": "NdPt2", "space_group": "Fd-3m", "lattice_lengths_A": [7.74, 7.74, 7.74], "face": "(111)", "cells_in_the_ending": 1, "outer_planes_before_relaxing": "Pt, Nd at 0.6 Å, Pt₃ at 2.2 Å", "on_the_relaxed_bare_face": "each element's outermost atom lies at a depth of 0.0 Å for Pt and 0.4 Å for Nd", "bare_work_function_eV": 4.01}, "film": {"formula": "SrSn2As2", "space_group": "R-3m", "lattice_lengths_A": [4.23, 4.23, 26.685], "face": "(0001)", "cells_in_the_ending": 1, "outer_planes_before_relaxing": "Sn, As at 1.4 Å", "on_the_relaxed_bare_face": "each element's outermost atom lies at a depth of 0.0 Å for Sn, 1.4 Å for As and 3.4 Å for Sr", "note": "The lattice lengths are the unstrained crystal's, and the bare levels the strained film's.", "bare_work_function_eV": 3.7}, "fit": "7 cells of SrSn₂As₂(0001) on 4 of NdPt₂(111), with [1-540] along [10-1], in 103.8 Å² and 142 atoms; the film is strained by −2.2% and −2.2% in the plane and +2.6% along its normal", "values": {"work_of_separation_J_per_m2": 1.56, "shortest_distance_across_A": 2.51, "contact_potential_eV": -0.31}, "standard_errors": {"work_of_separation_J_per_m2": 0.01, "contact_potential_eV": 0.77, "shortest_distance_across_A": 0.08}, "definitions": {"work_of_separation_J_per_m2": "The energy to part the interface into two relaxed slabs, with the film still strained.", "shortest_distance_across_A": "The shortest distance between an atom of the substrate and one of the film.", "contact_potential_eV": "The film's work function less the substrate's, on the bare faces that join.", "standard_errors": "Rough allowances for tied endings, a field in a slab, charge in r²SCAN's bands or a semimetal's gap on the k-mesh. They aren't statistical, and leave out the method's own error."}, "search": ["the learned potential PET-MAD, with D3's dispersion, relaxed 48 placings of 3 pairs of endings, and has a work of separation of 1.70 J/m² for this one", "NdPt₂ ends, before relaxing and in one cell of its face, in Pt, Nd at 0.6 Å, Pt₃ at 2.2 Å", "SrSn₂As₂ ends, before relaxing and in one cell of its face, in Sn, As at 1.4 Å", "the potential has no spin, and was given La in place of Nd"], "other_endings": ["in the same DFT with NdPt₂ ending in Nd, Pt₃ at 1.7 Å, which ranks 0.03 J/m² behind: contact potential +1.18 eV and work of separation 1.54 J/m², with a bare work function of 2.52 eV for NdPt₂ and Sn–Pt nearest across (its joined cell's furthest atom, of Sn, moved 3.06 Å; less sure, for a rearranged joined cell)", "in the same DFT with NdPt₂ ending in Nd, Pt at 0.6 Å, Nd at 1.1 Å, Pt₃ at 2.8 Å, which ranks 0.09 J/m² behind: contact potential +0.02 eV and work of separation 1.60 J/m², with a bare work function of 3.68 eV for NdPt₂ and Sn–Pt nearest across (its joined cell's furthest atom, of Sn, moved 1.55 Å; less sure, for a rearranged joined cell)", "another pair of endings ties with the first, in this ranking or in the potential's alone, so its values could have come first"], "bonding": "shortest distance across 2.51 Å (Sn–Pt, the film's atom first); contacts within 1.17 times their covalent radii and 0.7 Å of both atoms' shortest: Sn–Pt 6.7 per nm² at 2.51–2.73 Å, Sn–Nd 2.9 per nm² at 3.19–3.20 Å", "structure": {"cell_A": [[10.946, 0.0, 0.0], [-5.473, 9.479, 0.0], [0.0, 0.0, 44.8]], "symbols": "Nd Pt Pt Pt Nd Pt Nd Pt Pt Pt Nd Pt Nd Pt Pt Pt Nd Pt Nd Pt Pt Pt Nd Pt Nd Pt Pt Pt Nd Pt Nd Pt Pt Pt Nd Pt Nd Pt Pt Pt Nd Pt Nd Pt Pt Pt Nd Pt Nd Pt Pt Pt Nd Pt Nd Pt Pt Pt Nd Pt Nd Pt Pt Pt Nd Pt Nd Pt Pt Pt Nd Pt Sn As Sr As Sn Sn As Sr As Sn Sn As Sr As Sn Sn As Sr As Sn Sn As Sr As Sn Sn As Sr As Sn Sn As Sr As Sn Sn As Sr As Sn Sn As Sr As Sn Sn As Sr As Sn Sn As Sr As Sn Sn As Sr As Sn Sn As Sr As Sn Sn As Sr As Sn", "substrate_atoms": 72, "positions_from_the_learned_potential_A": [[-2.74, 4.75, 6.94], [1.39, 2.37, 8.47], [9.58, 2.36, 8.46], [0.01, 4.75, 8.46], [-2.74, 4.74, 10.23], [-0.0, 3.16, 10.75], [2.73, 1.58, 11.31], [-1.37, 3.95, 13.01], [1.37, 3.95, 13.01], [-0.0, 1.58, 13.01], [2.73, 1.58, 14.72], [8.18, 4.72, 15.25], [-0.01, 3.15, 15.95], [4.07, 0.79, 17.54], [1.36, 0.79, 17.51], [2.75, 3.18, 17.52], [0.22, 3.37, 19.53], [2.63, 1.66, 19.78], [-0.0, 0.01, 6.94], [-1.35, 7.11, 8.47], [6.84, 7.1, 8.46], [2.74, 0.01, 8.46], [0.0, 0.0, 10.23], [-2.74, 7.9, 10.75], [-0.0, 6.32, 11.31], [-4.1, 8.69, 13.01], [-1.37, 8.69, 13.01], [-2.74, 6.32, 13.01], [-0.0, 6.32, 14.68], [5.47, 9.47, 15.26], [-2.75, 7.92, 15.95], [1.39, 5.56, 17.44], [-1.36, 5.51, 17.43], [-0.02, 7.91, 17.43], [-2.69, 7.61, 19.52], [-0.01, 6.33, 19.64], [2.74, 4.75, 6.94], [6.86, 2.37, 8.47], [4.11, 2.36, 8.46], [5.48, 4.75, 8.46], [2.74, 4.74, 10.23], [5.47, 3.16, 10.75], [8.21, 1.58, 11.31], [4.1, 3.95, 13.01], [6.84, 3.95, 13.01], [5.47, 1.58, 13.01], [8.22, 1.57, 14.72], [2.77, 4.72, 15.25], [5.47, 3.16, 15.89], [9.57, 0.77, 17.5], [6.81, 0.81, 17.52], [8.24, 3.15, 17.54], [5.46, 3.16, 19.36], [8.18, 1.47, 19.78], [5.47, 0.01, 6.94], [4.12, 7.11, 8.47], [1.37, 7.1, 8.46], [8.22, 0.01, 8.46], [5.47, 0.0, 10.23], [2.74, 7.9, 10.75], [5.47, 6.32, 11.31], [1.37, 8.69, 13.01], [4.1, 8.69, 13.01], [2.74, 6.32, 13.01], [5.47, 6.33, 14.72], [5.46, 0.05, 15.25], [2.75, 7.91, 15.95], [6.85, 5.5, 17.52], [4.12, 5.54, 17.54], [5.47, 7.9, 17.51], [2.43, 8.01, 19.53], [5.59, 6.36, 19.78], [6.23, 0.92, 37.86], [5.45, 3.17, 36.44], [3.88, 1.37, 34.47], [6.23, 0.91, 32.45], [-0.81, 8.58, 31.06], [3.88, 1.36, 28.75], [6.23, 0.91, 27.35], [5.45, 3.17, 25.49], [3.91, 1.48, 23.52], [6.36, 0.97, 21.83], [-3.15, 9.04, 37.86], [1.54, 1.82, 36.44], [10.92, 0.01, 34.47], [-3.15, 9.04, 32.45], [6.23, 7.23, 31.06], [10.92, 0.01, 28.75], [-3.15, 9.04, 27.35], [1.52, 1.85, 25.41], [10.93, 0.01, 23.4], [2.27, 0.2, 21.95], [-0.03, 6.33, 37.86], [-0.81, 8.59, 36.44], [-2.37, 6.78, 34.47], [-0.02, 6.33, 32.45], [-1.59, 4.52, 31.06], [-2.37, 6.78, 28.75], [-0.02, 6.33, 27.35], [-0.8, 8.58, 25.29], [-2.46, 6.88, 23.12], [-0.02, 6.34, 22.14], [3.88, 7.69, 37.86], [8.57, 0.46, 36.44], [1.54, 8.14, 34.47], [3.88, 7.68, 32.45], [2.32, 5.87, 31.06], [1.54, 8.13, 28.75], [3.88, 7.68, 27.35], [8.55, 0.43, 25.41], [1.69, 8.17, 23.12], [4.48, 7.42, 21.93], [7.01, 4.98, 37.86], [6.23, 7.24, 36.44], [4.66, 5.43, 34.47], [7.01, 4.97, 32.45], [5.45, 3.17, 31.06], [4.66, 5.43, 28.75], [7.01, 4.98, 27.35], [6.27, 7.23, 25.41], [4.75, 5.35, 23.51], [6.9, 5.06, 21.85], [-0.81, 2.27, 37.86], [-1.59, 4.53, 36.44], [7.79, 2.72, 34.47], [-0.81, 2.27, 32.45], [8.57, 0.46, 31.06], [7.79, 2.72, 28.75], [-0.81, 2.27, 27.35], [-1.59, 4.53, 25.29], [7.68, 2.68, 23.51], [9.63, 1.89, 21.94], [3.1, 3.62, 37.86], [2.32, 5.88, 36.44], [0.76, 4.07, 34.47], [3.1, 3.62, 32.45], [1.54, 1.81, 31.06], [0.76, 4.07, 28.75], [3.1, 3.62, 27.35], [2.31, 5.87, 25.28], [0.71, 3.93, 23.11], [3.1, 3.48, 21.84]], "relaxed_positions_A": [[-2.74, 4.75, 6.94], [1.39, 2.37, 8.47], [9.58, 2.36, 8.46], [0.01, 4.75, 8.46], [-2.74, 4.74, 10.23], [-0.0, 3.16, 10.75], [2.73, 1.58, 11.31], [-1.37, 3.95, 13.01], [1.37, 3.95, 13.01], [0.0, 1.58, 13.01], [2.73, 1.57, 14.68], [8.18, 4.71, 15.22], [0.01, 3.16, 15.81], [4.06, 0.78, 17.46], [1.35, 0.82, 17.42], [2.77, 3.19, 17.41], [0.1, 3.28, 19.23], [2.63, 1.71, 19.66], [-0.0, 0.01, 6.94], [-1.35, 7.11, 8.47], [6.84, 7.1, 8.46], [2.74, 0.01, 8.46], [0.0, 0.0, 10.23], [-2.74, 7.9, 10.75], [-0.0, 6.32, 11.31], [-4.1, 8.69, 13.01], [-1.37, 8.69, 13.01], [-2.74, 6.32, 13.01], [-0.0, 6.33, 14.65], [5.46, 9.48, 15.24], [-2.76, 7.9, 15.82], [1.39, 5.57, 17.37], [-1.36, 5.5, 17.35], [-0.04, 7.9, 17.36], [-2.67, 7.72, 19.24], [-0.0, 6.32, 19.55], [2.74, 4.75, 6.94], [6.86, 2.37, 8.47], [4.11, 2.36, 8.46], [5.48, 4.75, 8.46], [2.74, 4.74, 10.23], [5.47, 3.16, 10.75], [8.21, 1.58, 11.31], [4.1, 3.95, 13.01], [6.84, 3.95, 13.01], [5.47, 1.58, 13.01], [8.22, 1.58, 14.69], [2.77, 4.75, 15.22], [5.46, 3.16, 15.79], [9.56, 0.77, 17.44], [6.8, 0.81, 17.43], [8.25, 3.14, 17.46], [5.47, 3.15, 19.18], [8.16, 1.45, 19.67], [5.47, 0.01, 6.94], [4.12, 7.11, 8.47], [1.37, 7.1, 8.46], [8.22, 0.01, 8.46], [5.47, 0.0, 10.23], [2.74, 7.9, 10.75], [5.47, 6.32, 11.31], [1.37, 8.69, 13.01], [4.1, 8.69, 13.01], [2.74, 6.32, 13.01], [5.47, 6.34, 14.69], [5.46, 0.04, 15.22], [2.73, 7.92, 15.82], [6.84, 5.48, 17.42], [4.11, 5.57, 17.48], [5.5, 7.9, 17.43], [2.56, 7.93, 19.24], [5.62, 6.34, 19.67], [6.23, 0.9, 37.77], [5.44, 3.16, 36.34], [3.88, 1.35, 34.37], [6.23, 0.9, 32.36], [-0.81, 8.57, 30.96], [3.88, 1.35, 28.65], [6.23, 0.9, 27.26], [5.45, 3.16, 25.34], [3.93, 1.46, 23.32], [6.42, 0.91, 21.71], [-3.16, 9.03, 37.77], [1.53, 1.81, 36.34], [10.92, -0.0, 34.37], [-3.15, 9.02, 32.36], [6.22, 7.22, 30.96], [10.92, -0.0, 28.65], [-3.15, 9.03, 27.26], [1.54, 1.83, 25.26], [10.93, 0.01, 23.21], [2.28, 0.12, 21.77], [-0.03, 6.32, 37.77], [-0.81, 8.58, 36.34], [-2.37, 6.77, 34.37], [-0.03, 6.32, 32.36], [-1.59, 4.51, 30.96], [-2.37, 6.77, 28.65], [-0.03, 6.32, 27.26], [-0.83, 8.58, 25.18], [-2.44, 6.79, 23.18], [-0.04, 6.34, 22.06], [3.88, 7.67, 37.77], [8.57, 0.45, 36.34], [1.53, 8.12, 34.37], [3.88, 7.67, 32.36], [2.32, 5.86, 30.96], [1.53, 8.12, 28.65], [3.88, 7.67, 27.26], [8.56, 0.42, 25.27], [1.58, 8.17, 23.16], [4.42, 7.45, 21.78], [7.01, 4.97, 37.77], [6.23, 7.22, 36.34], [4.66, 5.42, 34.37], [7.01, 4.96, 32.36], [5.44, 3.15, 30.96], [4.66, 5.41, 28.65], [7.01, 4.96, 27.26], [6.26, 7.22, 25.27], [4.73, 5.35, 23.33], [6.92, 5.13, 21.71], [-0.81, 2.26, 37.77], [-1.59, 4.51, 36.34], [7.79, 2.71, 34.37], [-0.81, 2.25, 32.36], [8.57, 0.45, 30.96], [7.79, 2.71, 28.65], [-0.81, 2.25, 27.26], [-1.59, 4.49, 25.18], [7.69, 2.67, 23.35], [9.7, 1.97, 21.82], [3.1, 3.61, 37.77], [2.32, 5.87, 36.34], [0.75, 4.06, 34.37], [3.1, 3.61, 32.36], [1.53, 1.8, 30.96], [0.75, 4.06, 28.65], [3.1, 3.61, 27.26], [2.32, 5.88, 25.17], [0.74, 3.99, 23.13], [3.01, 3.45, 21.69]], "largest_force_eV_per_A": 0.041}, "notes_on_the_results": {"warnings": ["SrSn₂As₂ has few states at its Fermi level, which its faces, strain or doping can therefore move, and it's calculated without spin–orbit coupling. On this k-mesh its slab shows a gap of 0.38 eV, within which that level is unsure, and the standard errors allow half of it."]}, "run_times": ["structure search with the learned potential PET-MAD and D3 (142 atoms): 268 s on 16 vCPUs (AMD EPYC).", "r²SCAN+rVV10 relaxation of a slab in our DFT code, 5 runs (70 to 142 atoms): 79 to 1,478 s each on 16 vCPUs (Intel Xeon).", "r²SCAN+rVV10 single point of a slab in our DFT code, 3 runs (142 atoms): 327 to 378 s each on 60 vCPUs (AMD EPYC, Intel Xeon).", "r²SCAN+rVV10 relaxation of a slab in our DFT code, 2 runs (72 atoms): 302 to 1,243 s each on 16 vCPUs (AMD EPYC, Intel Xeon).", "r²SCAN+rVV10 single point of a slab in our DFT code, 2 runs (72 atoms): 519 to 904 s each on 16 vCPUs (AMD EPYC, Intel Xeon).", "r²SCAN+rVV10 single point of a slab in our DFT code, 2 runs (70 to 72 atoms): 150 to 168 s each on 16 vCPUs (Intel Xeon)."]}